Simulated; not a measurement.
{"formula": "V2NiAl", "space_group": "P4/mmm", "property": "magnetic moments under pressure", "method": {"name": "r²SCAN, from cells of slightly less and more volume with the shape and atoms relaxed, at 0 K", "program": "dft", "known_error": "In our tests of r²SCAN on three strongly magnetic metals, the net moment's fall with pressure was within 12% of the measured one in two of them, but three times too small in YFe₂, and in 29 crystals whose d ln m/d ln V was 1 or more, another meta-GGA found no magnetic order in half, and typically differed by a factor of two in the rest."}, "notes": ["r²SCAN can give V, Cr or Mn moments that are too large, or that the real metal lacks, and may then make it far too soft. In one test, on ten metals in which a third or more of the atoms were of those elements and had at least 1 μB, three bulk moduli were 24 to 43% below the measured ones, and the rest within 18%.", "The remaining notes are on the crystal's structure and ground state.", "r²SCAN can give a metal moments that are too large, or that the real one lacks, and can choose the wrong order."], "caution": "Some of these results are doubtful; see the notes after them.", "structure": {"cell": {"a": 3.516, "c": 4.176}, "sites": [["V", "2e", 0, 0.5, 0.5], ["Ni", "1a", 0, 0, 0], ["Al", "1c", 0.5, 0.5, 0]], "relaxed_in": "r²SCAN", "starting_structure": "a calculated one from the Alexandria database"}, "values": {"log_moment_slope_with_log_volume": 3.71, "hydrostatic_bulk_modulus_GPa": 152}, "ground_state": {"method": "r²SCAN", "program": "dft", "energy_above_hull_meV_per_atom": 72, "magnetic_order": "antiferromagnetic"}, "notes_on_the_results": {"notes": ["With 2% less and more volume (steps of 0.02 in ln V), and the shape and atoms relaxed, in the same magnetic order, the pressure changes by +3.18 and −2.89 GPa, which is a bulk modulus of 152 GPa. Each 1% of volume changes a by 0.34% and c by 0.32%.", "The integral of the spin density's size, which is 0.59 μB per atom, changes by −7.52% when squeezed and by +7.30% when stretched, so d ln m/d ln V is 3.71.", "In this method a strain lowers the structure's energy, so it is mechanically unstable, and these results are for it with its symmetry kept."]}, "run_times": {"this_property": ["r²SCAN relaxation in a fixed cell, 5 runs (8 atoms, 784 k-points, spin-polarised, 1 step): 8 to 18 s each on 16 vCPUs, summing to 68 s."]}}